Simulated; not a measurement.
{"formula": "Ca2Mg3Ir", "space_group": "P6_3/mmc", "property": "optical response and colour of a metal", "method": {"name": "r²SCAN", "program": "dft", "known_error": "In our tests on 21 metals, its reflectance near 633 nm missed the measured one by 4 percentage points in the median, but by 19 to 28 in copper, TiN and AuAl₂, and in an earlier test by 38 in VN."}, "notes": ["The spectrum is that of independent particles, without local fields or spin–orbit coupling. The free electrons' damping isn't calculated, but taken as 0.1 eV. The transitions between bands are smeared by 0.1 eV, and their lifetimes, which would smooth peaks and dips, are left out.", "A reflectance is a flat surface's at normal incidence, and the colour is that of its mirror reflection in daylight. They and ε are means over polarisations. The film is free-standing and has that mean ε, and the sunlight is AM1.5G. The sphere is far smaller than the wavelength, and a value for a range is a mean over photon energy. The dip is the lowest clear local minimum from 390 to 750 nm, and its place is only rough.", "The lowest plasmon is taken as the first energy at which ε₁ rises through zero with an ε₂ under 2, or under 5 if that zero is sharp. The strongest peak of energy loss can lie far higher. Over 8 eV ε₁ often grazes zero, so the plasmon can be many eV wide, and another zero could have counted. Its energy hasn't been tested against measurement."], "values": {"unscreened_plasma_energy_of_free_electrons_eV": 3.34, "polarisation_of_plasmon_and_onset": "none, as they are those of the mean ε", "lowest_plasmon_eV": 11.24, "interband_onset_eV": null, "reflectance_percent": {"450 nm": 63, "550 nm": 60, "633 nm": 60, "650 nm": 61}, "permittivity_at_633_nm": {"ε1": -7.1, "ε2": 14}, "dip_in_reflectance": {"wavelength_nm": 580, "reflectance_percent": 58}, "interband_ε2": {"0.5 eV": 91, "0.75 eV": 62, "1 eV": 39, "1.25 eV": 29, "1.5 eV": 21, "2 eV": 14, "3 eV": 6.8, "5 eV": 2.2}, "plasmonic_quality_−ε1/ε2_at_633_nm": 0.52, "colour_CIELAB": {"L*": 82, "a*": -1, "b*": -2, "C*": 2}, "sunlight_absorbed_by_an_opaque_piece_percent": 34, "daylight_through_a_10_nm_film_percent": 29, "width_of_hyperbolic_range_eV": 0.0, "absorption_of_a_small_sphere_in_water_um2_per_um3": {"400 to 700 nm": 22, "700 to 1350 nm": 5.0}, "mean_interband_ε2_from_800_to_2500_nm": 46}, "structure": {"cell": {"a": 5.927, "c": 9.17}, "sites": [["Ca", "4f", "1/3", "2/3", 0.0508], ["Mg", "6h", 0.8426, 0.6852, 0.25], ["Ir", "2a", 0, 0, 0]], "relaxed_in": "r²SCAN", "starting_structure": "a calculated one from the Open Quantum Materials Database"}, "ground_state": {"method": "r²SCAN", "program": "dft", "energy_above_hull_meV_per_atom": 70, "magnetic_order": "none"}, "notes_on_the_results": {"notes": ["The free electrons' plasma energy is 3.34 eV (3.3 across c and 3.4 along c). The mean ε₁ first rises through zero at 0.42 eV, but with an ε₂ of 90 that is too damped to count as a plasmon. The lowest zero that is sharp, or has little loss, is the plasmon at 11.24 eV. By axis, the lowest plasmons are: none under 8 eV across c and 7.17 eV (a zero at 0.32 eV is too damped) along c.", "Up to 8 eV, the mean ε₂ of the transitions between bands has local peaks of 3.1 at 6.1 eV and 2.4 at 7.5 eV. It is already over 1 at 0.3 eV, the lowest energy that is looked at, so no onset is given. A clear window, in which it stays under 1 just above the plasmon, is looked for only where the plasmon lies under 5 eV.", "At 633 nm, depending on the polarisation, it reflects 57% across c and 65% along c, a contrast of 8 points.", "Between 0.5 and 5 eV, a small sphere of it in water absorbs with its most prominent peak at 4.85 eV, where its cross-section for each volume is 158 μm² per μm³ and ε is −2.6 + 1.7i for the polarisation that absorbs most. The sphere's plasmon needs ε₁ near −3.5 and a small ε₂.", "From 7.17 eV to 7.55 eV, ε₁ is negative for one polarisation and positive for another, and that is the widest of several such stretches. But to count as hyperbolic it has to be larger in size than ε₂ in both, and no such range is 0.05 eV wide. Within that stretch it comes nearest at 7.38 eV, where ε is −0.42 + 2.5i across c and 0.32 + 2.0i along c."]}, "run_times": {"this_property": ["r²SCAN single point with independent-particle optics (12 atoms, 320 k-points, 177 bands, k·p interpolation between the k-points): 2.4 min on 4 vCPUs (Intel Xeon)."]}}